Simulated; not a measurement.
{"formula": "KFeF4", "space_group": "Pnma", "property": "magnetocrystalline anisotropy and orbital moments", "method": {"name": "r²SCAN with spin–orbit coupling, in the projected form, by second variation, without the spins' canting", "program": "dft", "known_error": "On insulators with first-row d³ or high-spin d⁵ ions in our tests, it missed the measured anisotropy by up to 0.35 meV per magnetic atom. On eight of those in the DFT code, second variation missed by up to 0.13 meV, which was half of that crystal's measured value, and gave the wrong sign for one with a tiny anisotropy. r²SCAN has no unique form for spins that can tilt. On 60 random magnets with small cells, in the DFT code but with older PAW data and coarser k-meshes, the spin–orbit part in its multicollinear form, which we trust less, differed from the projected form's by a median of 21%, and had the other sign for 6."}, "notes": ["The anisotropy is for 0 K, and includes the dipolar energy. We haven't tested the orbital moments against measurements.", "An element's sites are numbered as they come in the structure.", "The remaining notes are on the crystal's structure and ground state.", "A measured crystal that otherwise matches it is reported with a distortion to a lower symmetry, which the calculated one lacks.", "In our tests on five chlorides and bromides, the gap in r²SCAN with a U was up to 1.5 eV too narrow. We have tested no fluoride, whose gap may be several eV too narrow.", "r²SCAN+U can choose the wrong magnetic order, or give one to a crystal that really has none."], "caution": "Some of these results are doubtful; see the notes after them.", "structure": {"cell": {"a": 12.212, "b": 7.606, "c": 7.793}, "sites": [["K", "4c", 0.0138, 0.25, 0.1241], ["K", "4c", 0.0276, 0.25, 0.6253], ["Fe", "8d", 0.248, 0.5008, 0.3745], ["F", "4c", 0.2828, 0.25, 0.3379], ["F", "4c", 0.2887, 0.25, 0.9113], ["F", "8d", 0.0967, 0.0468, 0.3656], ["F", "8d", 0.1011, 0.0496, 0.8841], ["F", "8d", 0.2463, 0.0408, 0.6245]], "relaxed_in": "r²SCAN+U (U = 2.5 eV on Fe)", "starting_structure": "a measured one from the Crystallography Open Database"}, "values": {"anisotropy_constant_MJ_per_m3": 0.059, "anisotropy_energy_meV_per_magnetic_atom": 0.033, "easy_axis": "a", "hard_axis": "c", "direction_is_clear_of_the_known_error": false, "orbital_moments_μB": {"spins along a": {"Fe": 0.011}, "spins along b": {"Fe": 0.013}}}, "ground_state": {"method": "r²SCAN+U", "program": "dft", "energy_above_hull_meV_per_atom": 0, "magnetic_order": "antiferromagnetic"}, "notes_on_the_results": {"notes": ["In the calculated order, spins are opposed in all of the Fe–Fe pairs at 3.79 Å and in all at 3.82 Å. The real crystal's pattern can be another.", "Spin–orbit coupling is added to the collinear state by second variation. In r²SCAN the spin moments within atomic spheres are Fe ±3.95, F4 ±0.13, F3 ±0.13 μB. This calculation leaves out the U, so its moments and gap differ from the ground state's. Without spin–orbit coupling, and on a rough k-mesh, the gap is about 2.5 eV.", "The easiest direction comes out as a. Spins along b cost 0.0331 meV per magnetic atom more, and along c, the hardest, 0.0415. The barrier between the first two is K = 0.059 MJ/m³. K is less than semilocal functionals usually miss by in an insulator, so which direction is easier isn't settled.", "In meV per magnetic atom, the energy along b less that along a is made of −0.031 from spin–orbit coupling in second variation and +0.064 from the dipolar fields between the atoms (without a sample's shape). Half the change in each element's spin–orbit energy is K +0.001, Fe +0.013, F −0.042. That splits what two elements cause together equally between them, and would add up to the first part if second order were exact.", "Orbital moments are means over a site's atoms, projected on orthogonalised (Löwdin) atomic orbitals, in second variation, and positive where parallel to the atom's spin.", "The dipolar part is summed over the spin density of the run without spin–orbit coupling. It leaves out each atom's field on itself, taking an atom to be all the points that lie nearest to it. With touching spheres as the atoms, it would be +0.055 meV per magnetic atom, in place of +0.064.", "In its projected form, r²SCAN sees the spin density only along the direction that is being tested, so a tilt of the spins away from that direction has no exchange field. Symmetry lets the spins cant when they lie along some of these directions. The projected form leaves out the energy of that canting, which can exceed the whole anisotropy, and reverse its sign. Second variation in the multicollinear form, which includes canting but can also give an ion a false anisotropy, above all one of spin ½, would make the whole energy along b less that along a +0.117 meV per magnetic atom, in place of +0.033.", "The finest k-mesh has 144 points, with a smearing of 0.05 eV. The directions are compared by their free energies at that smearing. The PAW data and the cutoff, of 627 eV, are the defaults of the DFT code.", "The remaining notes are on the crystal's structure and ground state.", "The crystal's relaxation began in space group Pmn2_1 with 48 atoms in the primitive cell, and ended within 0.03 Å of the higher symmetry of space group Pnma."]}, "run_times": {"this_property": ["r²SCAN single point (48 atoms, 18 k-points, spin-polarised): 40 s on 16 vCPUs (Intel Xeon).", "NumPy and SciPy, dipolar sum over the spin density: 42 s on 16 vCPUs (Intel Xeon).", "r²SCAN single point with force-theorem magnetic anisotropy, continued from the converged state, 3 runs (48 atoms, 18 k-points, spin-polarised): from 2.4 min to 9.1 min (144-point k-mesh for the non-self-consistent bands) on 16 vCPUs (Intel Xeon), summing to 17 min.", "Together these used 5.0 vCPU-hours."]}}